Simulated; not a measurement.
{"formula": "Cs2UIBr5", "space_group": "I4mm", "property": "effective masses", "method": {"name": "r²SCAN+U without spin–orbit coupling or phonons, as the bare bands' conductivity masses, averaged over each edge's carriers at 300 K", "program": "The DFT code and BoltzTraP2 26.3.1"}, "notes": ["A carrier's mass is the harmonic mean over directions.", "The distance to the next band is the least at one k-point, among the states within 0.1 eV of the edge.", "The masses are averaged over magnetic domains.", "A density-of-states mass is that of one band with both spins which would hold as many carriers.", "The moments are held in their order, which a real crystal may have lost at 300 K. Another order, even of nearly the same energy, can halve or double a heavy mass.", "These masses can depend strongly on the U, and with the same U two codes differed by a quarter in one of our tests. Real carriers in such a crystal may hop as small polarons, which are left out.", "In reality an actinide's 5f bands are much changed by spin–orbit coupling and by correlation, which are left out, so the figures for any edge that is made of them are only a rough guide.", "Coordinates of k are in the reciprocal axes of the conventional cell.", "The remaining notes are on the crystal's structure and ground state.", "The ground state's moments on uranium are the spins alone, without the orbital moments that spin–orbit coupling brings. The real moments on uranium, and their order, may be quite different, or they may vanish.", "In our tests on UO₂, CeO₂ and CeF₃, the gap in r²SCAN+U was about 1 to 3 eV too narrow (against the measured gaps in Chen and Kaltsoyannis, J. Phys. Chem. C 126, 11426, 2022; Lukens et al., Chemical Science, 2023; and Itoh et al., Journal of Luminescence, 2009).", "With spin–orbit coupling a gap in r²SCAN+U is usually too narrow, so it needn't be nearer the real one than the gap without.", "r²SCAN+U can choose the wrong magnetic order, or give one to a crystal that really has none."], "caution": "Some of these results are doubtful; see the notes after them.", "values": {"electron_mass_mₑ": 9.5, "electron_masses_by_direction_mₑ": {"in the ab plane": 8.3, "along c": 14}, "electron_density_of_states_mass_mₑ": 8.2, "effective_density_of_conduction_states_at_300_K_per_cm3": 5.9e+20, "conduction_bottom_at": "zone-boundary point k = (0.5, 0, 0.5)", "distance_to_the_next_conduction_band_of_its_spin_eV": 0.0, "distance_to_the_conduction_bottom_of_the_other_spin_eV": 1.01, "hole_mass_mₑ": 5.2, "hole_masses_by_direction_mₑ": {"in the ab plane": 6.0, "along c": 4.1}, "hole_density_of_states_mass_mₑ": 3.1, "effective_density_of_valence_states_at_300_K_per_cm3": 1.4e+20, "valence_top_at": "zone-boundary point k = (0.5, 0, 0.5)", "distance_to_the_next_valence_band_of_its_spin_eV": 0.0, "distance_to_the_valence_top_of_the_other_spin_eV": 0.5}, "structure": {"cell": {"a": 8.027, "c": 11.514}, "sites": [["Cs", "4b", 0, 0.5, 0], ["U", "2a", 0, 0, 0.2485], ["I", "2a", 0, 0, 0.5126], ["Br", "2a", 0, 0, 0.0059], ["Br", "8c", 0.2448, 0.2448, 0.2527]], "relaxed_in": "r²SCAN+U (U = 1 eV on uranium)", "starting_structure": "a calculated one from the Alexandria database"}, "ground_state": {"method": "r²SCAN+U", "program": "dft", "energy_above_hull_meV_per_atom": 4, "magnetic_order": "ferromagnetic", "kind_of_order_is_decided_in_this_method": false}, "notes_on_the_results": {"notes": ["The gap of these bands, 1.66 eV, is well under HSE06's, 2.93, so their edges may be other states than the real ones, or have other shapes.", "The remaining notes are on the crystal's structure and ground state.", "The magnetic order is undecided, since the lowest states are too close to rank with confidence. The spins lie 8.0 Å or more apart and hardly couple, so they would be paramagnetic at all but the lowest temperatures.", "The gap depends on the order: in r²SCAN+U and on the same k-points, another state, with opposed spins and no net moment, has a gap that is 0.06 eV wider.", "An order of the f orbitals strains the crystal by up to 0.4% and shifts atoms by up to 0.04 Å, which is averaged out in the structure that is given."], "on_the_method": {"known_error": "We have no test on magnets or on bands as narrow as its electrons' and holes', whose masses depend strongly on the functional and the U, and whose real carriers often hop as small polarons."}}, "run_times": {"this_property": ["r²SCAN+U single point with band energies, 5 runs (9 atoms, 120 k-points, spin-polarised): from 62 s (bands at 39 k-points) to 2.4 min (bands at 320 k-points) on 16 vCPUs (Intel Xeon), summing to 8.8 min.", "BoltzTraP2, band interpolation and Boltzmann transport (9 atoms, 6 bands, 482 irreducible k-points): 5 s on 4 vCPUs (Intel Xeon).", "Together these used 2.4 vCPU-hours."]}}